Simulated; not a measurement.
{"formula": "NaAl11O17", "space_group": "P6_3/mmc", "property": "relaxed structure and ground state", "method": {"name": "PBE", "program": "dft", "in_general": "The crystal is relaxed with density functional theory in a plane-wave PAW code, using PBE, a GGA functional, with spin. DFT starts from a learned potential's guess (PET-MAD or PET-OMat) where that lies near the starting structure, and from the starting structure too where the guess goes far. A few collinear magnetic orders are tried wherever a moment survives, and the relaxation keeps the starting symmetry unless such an order lowers it. All this is at 0 K, for perfectly ordered crystals, without zero-point energy, spin–orbit coupling, a Hubbard U or long-range dispersion forces.", "caveats": ["Real β-alumina has extra Na and O, disordered in its conducting planes. This is the ideal NaAl₁₁O₁₇."]}, "structure": {"cell": {"a": 5.652, "c": 22.79}, "sites": [["Na", "2c", "1/3", "2/3", 0.25], ["Al", "2a", 0, 0, 0], ["Al", "4f", "1/3", "2/3", 0.5247], ["Al", "4f", "1/3", "2/3", 0.6755], ["Al", "12k", 0.1675, 0.335, 0.1069], ["O", "2d", "1/3", "2/3", 0.75], ["O", "4e", 0, 0, 0.1414], ["O", "4f", "1/3", "2/3", 0.0556], ["O", "12k", 0.1573, 0.3146, 0.5498], ["O", "12k", 0.4966, 0.9932, 0.1463]], "relaxed_in": "PBE", "starting_structure": "a calculated one from the Materials Project", "before_relaxation": {"space_group": "P6_3/mmc", "cell": {"a": 5.591, "c": 22.546}, "sites": [["Na", "2c", "1/3", "2/3", 0.25], ["Al", "2a", 0, 0, 0], ["Al", "4f", "1/3", "2/3", 0.525], ["Al", "4f", "1/3", "2/3", 0.6754], ["Al", "12k", 0.1675, 0.335, 0.1068], ["O", "2d", "1/3", "2/3", 0.75], ["O", "4e", 0, 0, 0.1415], ["O", "4f", "1/3", "2/3", 0.0554], ["O", "12k", 0.1571, 0.3142, 0.5499], ["O", "12k", 0.4968, 0.9936, 0.1459]]}}, "values": {"volume_Å3_per_atom": 10.87, "density_g_per_cm3": 3.12, "formation_energy_eV_per_atom": -2.923, "band_gap_eV": 4.5, "least_direct_gap_eV": 4.5, "magnetic_order": "none"}, "notes_on_the_results": {"notes": ["Relaxed NaAl₁₁O₁₇: space group P6_3/mmc, 58 atoms in the primitive cell, 10.87 Å³ per atom, 3.12 g/cm³", "Neighbours: Na has 9 O (6 at 2.85 and 3 at 3.26 Å). Al1 and Al4 have 6 O at 1.82 to 2.06 Å [AlO₆ octahedron, uneven bonds, angles 81 to 101°]. Al2 has 4 O (3 at 1.82 and 1 at 1.83 Å) [AlO₄ tetrahedron]. Al3 has 4 O (1 at 1.70 and 3 at 1.79 Å) [AlO₄ tetrahedron]. O1 has 2 Al at 1.70 Å (180° apart) and 3 Na at 3.26 Å. O2 has 3 Al at 1.82 Å. O3 and O4 have 4 Al at 1.82 to 2.06 Å. O5 has 3 Al (1 at 1.79 and 2 at 1.84 Å) and 1 Na at 2.85 Å. The shortest Al–Al distance is 2.81 Å and Na–Al 3.64 Å.", "Formation energy: −2.923 eV per atom, from bcc Na (space group Im-3m), fcc Al (space group Fm-3m) and O₂ molecules.", "Magnetism: no moments survive from a start with parallel spins.", "Band gap (PBE): 4.50 eV, direct, at Γ."]}, "run_times": {"this_calculation": ["The learned potential PET-MAD, first guess at the structure, which DFT may not use (58 atoms): 25 s on 4 vCPUs (AMD EPYC).", "PBE single point (58 atoms, 16 k-points, spin-polarised): 27 s on 4 vCPUs (Intel Xeon).", "PBE relaxation, 2 runs (58 atoms): 9 s (16 k-points, 7 steps) and 9 s (98 k-points, 2 steps) on 16 vCPUs.", "PBE single point with band energies (58 atoms, 16 k-points, bands at 24 k-points): 10 s on 16 vCPUs (AMD EPYC).", "PBE single point with band energies (58 atoms, 16 k-points, bands at 3 k-points): 10 s on 4 vCPUs (AMD EPYC).", "Together these used 12 vCPU-minutes."]}}